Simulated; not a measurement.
{"formula": "Nb3O7F", "space_group": "Cm", "property": "dielectric response", "method": {"name": "r²SCAN perturbation theory, at 0 K", "program": "dft"}, "notes": ["The indices and the reflectance, at normal incidence, hold well below the gap and above the vibrations, and the polarisability is by Clausius and Mossotti's relation. A single permittivity is a mean over directions, and the single index and the reflectance follow from the mean electronic permittivity. The principal indices are listed lowest first, and the birefringence is their spread.", "Tensors have x along a and y in the plane of a and b, and a Born tensor is that of the atom at its site's listed position, with a row for each direction of the field. An element's sites are numbered in the structure's order.", "The listed frequencies are harmonic, at Γ and transverse, with each degenerate set given once. Stability away from Γ wasn't calculated.", "The static permittivity is for a cell that keeps its shape, so it leaves out any part from a piezoelectric strain.", "The remaining notes are on the crystal's structure and ground state.", "The gap in r²SCAN is typically 20 to 30% too narrow, by our tests."], "caution": "Some of these results are doubtful; see the notes after them.", "structure": {"cell": {"a": 10.667, "b": 6.418, "c": 3.943, "beta": 90.16}, "sites": [["Nb", "2a", 0, 0, 0], ["Nb", "2a", 0.3019, 0, 0.1137], ["Nb", "2a", 0.6045, 0, 0.0911], ["O", "2a", 0.302, 0, 0.5639], ["O", "2a", 0.6134, 0, 0.5434], ["O", "2a", 0.9913, 0, 0.5493], ["O", "4b", 0.1569, 0.192, 0.0439], ["O", "4b", 0.4475, 0.1922, 0.0556], ["F", "2a", 0.8024, 0, 0.0476]], "relaxed_in": "r²SCAN", "starting_structure": "a guess, made by putting other elements into another crystal's structure, and relaxing or resizing it with learned potentials"}, "values": {"static_permittivity": 23.8, "electronic_permittivity": 5.02, "ionic_permittivity": 18.8, "refractive_index": 2.24, "principal_refractive_indices": [2.185, 2.211, 2.323], "birefringence": 0.139, "reflectance_below_the_gap": 0.147, "electronic_polarisability_Å3_per_formula_unit": 18.4, "static_permittivity_tensor": [[29.9, 0, 1.0], [0, 25.7, 0], [1.0, 0, 15.9]], "electronic_permittivity_tensor": [[4.79, 0, 0.1], [0, 4.89, 0], [0.1, 0, 5.38]], "born_charges_e": [{"site": "Nb1", "mean": 6.58, "tensor": [[5.26, 0, 0.2], [0, 6.96, 0], [0.28, 0, 7.53]]}, {"site": "Nb2", "mean": 7.16, "tensor": [[8.96, 0, 0.07], [0, 5.42, 0], [0.06, 0, 7.12]]}, {"site": "Nb3", "mean": 6.6, "tensor": [[5.26, 0, 0.19], [0, 7.01, 0], [0.19, 0, 7.54]]}, {"site": "O1", "mean": -2.52, "tensor": [[-1.24, 0, 0.03], [0, -0.92, 0], [0.02, 0, -5.41]]}, {"site": "O2", "mean": -2.66, "tensor": [[-0.96, 0, -0.23], [0, -1.17, 0], [-0.14, 0, -5.85]]}, {"site": "O3", "mean": -2.64, "tensor": [[-0.95, 0, -0.22], [0, -1.15, 0], [-0.13, 0, -5.82]]}, {"site": "O4", "mean": -2.72, "tensor": [[-3.25, 0.73, -0.32], [0.93, -3.81, -0.02], [-0.25, -0.11, -1.11]]}, {"site": "O5", "mean": -2.72, "tensor": [[-3.27, -0.7, 0.19], [-0.92, -3.79, 0.38], [0.07, 0.34, -1.09]]}, {"site": "F", "mean": -1.65, "tensor": [[-3.29, 0, 0.21], [0, -0.93, 0], [0.08, 0, -0.71]]}], "infrared_active_frequencies_cm-1": [103, 131, 152, 183, 193, 205, 212, 236, 243, 245, 259, 262, 291, 300, 307, 327, 340, 345, 368, 428, 454, 487, 492, 531, 645, 668, 670, 724, 732, 861], "permittivity_that_each_adds": [0.02, 0.06, 0.01, 4.26, 1.19, 0.0, 4.53, 0.01, 0.32, 0.75, 0.02, 0.08, 0.01, 0.0, 0.02, 1.23, 0.0, 1.43, 0.41, 0.49, 0.0, 0.67, 1.42, 0.0, 0.84, 0.43, 0.0, 0.27, 0.33, 0.0], "other_optical_frequencies_cm-1": [], "highest_polar_longitudinal_frequency_cm-1": 990}, "ground_state": {"method": "r²SCAN", "program": "dft", "energy_above_hull_meV_per_atom": 1, "magnetic_order": "none"}, "notes_on_the_results": {"notes": ["The k-mesh may be coarse for the vibrations. It wasn't refined further, since a small error in their forces would change the static permittivity by under 4%.", "Of the 18.8 that the ions add to the mean permittivity, 4.53 comes from the vibration at 212 cm⁻¹ (kinetic energy 71% O and 24% Nb) and 4.26 from that at 183 cm⁻¹ (56% O, 27% Nb and 17% F). The polar vibrations' mean frequency, weighted by what each adds and taken over inverse squares, is 241 cm⁻¹.", "The lowest optical vibration's kinetic energy is 72% O, 16% Nb and 12% F, and the highest one's 100% O."], "on_the_method": {"known_error": "In our tests against measurements, in r²SCAN, electronic permittivities over 5, in transition metals' compounds, were typically 16% too high (12 crystals), and static ones from 20 to 40 were 16% off (20, mostly measured at room temperature)."}}, "run_times": {"this_property": ["r²SCAN DFPT Γ-point phonons, permittivity and Born charges with their ground state (11 atoms, 72 k-points, further k-points of its own for the field's response): 27 s on 16 vCPUs (AMD EPYC)."]}}